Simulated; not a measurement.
{"formula": "Sr2FeScO5", "space_group": "Cmc2_1", "property": "band gap and magnetic moments under pressure", "method": {"name": "r²SCAN+U (U = 2.5 eV on Fe), from cells of slightly less and more volume with the shape and atoms relaxed, at 0 K", "program": "dft", "known_error": "In our tests of r²SCAN on nine mostly stiff crystals without moments, the gap's dE/d ln V was on average 1.0 eV from the measured one and its dE/dP 7 meV per GPa, though a soft crystal's error per GPa can be many times that, and those tests say nothing of a magnet's slopes."}, "notes": ["The remaining notes are on the crystal's structure and ground state.", "In our tests on oxides, the gap in r²SCAN with a U missed measured ones by 0.5 eV on average, and was about as often too wide as too narrow.", "r²SCAN+U can choose the wrong magnetic order, or give one to a crystal that really has none."], "caution": "Some of these results are doubtful; see the notes after them.", "values": {"gap_slope_with_pressure_meV_per_GPa": -7.8, "gap_slope_with_log_volume_eV": 0.84, "least_direct_gap_slope_with_log_volume_eV": 0.84, "log_moment_slope_with_log_volume": 0.04, "hydrostatic_bulk_modulus_GPa": 108}, "structure": {"cell": {"a": 3.279, "b": 13.932, "c": 10.551}, "sites": [["Sr", "4a", 0, 0.1182, 0], ["Sr", "4a", 0, 0.135, 0.4235], ["Fe", "4a", 0, 0.4924, 0.2361], ["Sc", "4a", 0, 0.2176, 0.7027], ["O", "4a", 0, 0.0567, 0.6726], ["O", "4a", 0, 0.2853, 0.0714], ["O", "4a", 0, 0.2986, 0.3311], ["O", "4a", 0, 0.3712, 0.7008], ["O", "4a", 0, 0.4991, 0.9124]], "relaxed_in": "r²SCAN+U (U = 2.5 eV on Fe)", "starting_structure": "a calculated one from the Alexandria database"}, "ground_state": {"method": "r²SCAN+U", "program": "dft", "energy_above_hull_meV_per_atom": 49, "band_gap_eV": 3.11, "magnetic_order": "antiferromagnetic"}, "notes_on_the_results": {"notes": ["With 2% less and more volume (steps of 0.02 in ln V), and the shape and atoms relaxed, in the same magnetic order, the pressure changes by +2.26 and −2.05 GPa, which is a bulk modulus of 108 GPa. Each 1% of volume changes a by 0.20%, b by 0.33% and c by 0.47%.", "The r²SCAN+U gap changes by −16 meV when squeezed and by +18 meV when stretched, so dE/d ln V is 0.84 eV and dE/dP is −7.8 meV per GPa.", "The gap stays direct, so the least direct gap has nearly the same slope.", "The integral of the spin density's size, which is 0.53 μB per atom, changes by −0.07% when squeezed and by +0.07% when stretched, so d ln m/d ln V is 0.04.", "A slope of under 1 eV in the volume is within the method's error, so even its sign is unsure.", "The remaining notes are on the crystal's structure and ground state.", "The crystal's relaxation moved far from the starting structure."]}, "run_times": {"this_property": ["r²SCAN+U relaxation in a fixed cell, 9 runs (36 atoms, 90 k-points, spin-polarised): from 95 s (3 steps) to 2.3 min (5 steps) on 16 vCPUs (AMD EPYC), summing to 17 min.", "r²SCAN+U single point with band energies, 3 runs (36 atoms, 90 k-points, spin-polarised): from 62 s to 73 s (both of those: bands at 34 k-points) on 16 vCPUs (AMD EPYC), summing to 3.4 min.", "Together these used 5.4 vCPU-hours."]}}